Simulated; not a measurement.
{"formula": "Zn3(PO4)2", "space_group": "P2_1/c", "property": "Seebeck coefficient against doping and temperature", "of": {"carriers": "electrons"}, "method": {"name": "Boltzmann equation at a constant relaxation time, on r²SCAN's bands with spin–orbit coupling", "program": "The DFT code and BoltzTraP2 26.3.1", "known_error": "In our only tests with gaps over 1 eV in r²SCAN, on three oxides and TiCoSb, whose gaps reach 2.2 eV, it fell short of all 14 measured coefficients, typically by a third. Our checks add no k-points between the lines that a note describes, so a value can occasionally be off by several times what they show, above all where many bands cross near an edge, as in a supercell."}, "notes": ["Each mass is that of one parabolic band with as many electrons and the same conductivity or Seebeck coefficient.", "The values without an axis are for grains of all orientations side by side. In so low a symmetry the axes are the conductivity's principal ones, which are found anew at each doping and temperature.", "While one sign of carrier conducts, the coefficient depends on how the relaxation time changes with energy, and not on its length. The second set of values has scattering in proportion to the density of states, which in doped crystals missed measurements by more, nearly always falling short, and sometimes had the wrong sign.", "The highest power factor is sought among the dopings of 10¹⁷ to 10²¹ per cm³ that give the coefficient the carriers' own sign, and leave the Fermi level within 0.5 eV of the gap.", "Doping only moves the Fermi level in the static crystal's bands, which is crude at 10²¹ per cm³. Phonon drag and polarons are left out, and whether the crystal can be so doped or so heated isn't calculated.", "The remaining notes are on the crystal's structure and ground state.", "The gap in r²SCAN is typically 20 to 30% too narrow, by our tests."], "values": {"net_doping_per_cm3": [1e+18, 1e+19, 1e+20, 1e+21], "seebeck_coefficient_microvolt_per_K": {"300 K": [-389, -200, -61, null], "600 K": [-479, -284, -114, null], "900 K": [-532, -336, -154, null]}, "seebeck_coefficient_with_scattering_by_density_of_states_microvolt_per_K": {"300 K": [-345, -160, -39, null], "600 K": [-432, -239, -79, null], "900 K": [-484, -288, -113, null]}, "seebeck_coefficient_by_axis_microvolt_per_K": {"best conducting": {"300 K": [-389, -199, -61, null], "600 K": [-479, -284, -113, null], "900 K": [-532, -336, -154, null]}, "second": {"300 K": [null, null, -62, null], "600 K": [-479, -284, -114, null], "900 K": [-533, -336, -155, null]}, "third": {"300 K": [-389, -200, -61, null], "600 K": [-479, -284, -113, null], "900 K": [-532, -335, -154, null]}}, "conductivity_over_relaxation_time_1e18_per_ohm_m_s": {"300 K": [0.063, 0.62, 6.0, null], "600 K": [0.061, 0.61, 5.9, null], "900 K": [0.06, 0.6, 5.8, null]}, "conductivity_over_relaxation_time_by_axis_1e18_per_ohm_m_s": {"best conducting": {"300 K": [0.067, 0.67, 6.4, null], "600 K": [0.066, 0.66, 6.3, null], "900 K": [0.064, 0.64, 6.2, null]}, "second": {"300 K": [null, null, 6.0, null], "600 K": [0.062, 0.61, 6.0, null], "900 K": [0.06, 0.6, 5.9, null]}, "third": {"300 K": [0.058, 0.57, 5.5, null], "600 K": [0.056, 0.56, 5.4, null], "900 K": [0.055, 0.55, 5.3, null]}}, "fermi_level_above_the_conduction_band_bottom_eV": {"300 K": [-0.05, 0.02, 0.17, null], "600 K": [-0.16, -0.03, 0.16, null], "900 K": [-0.29, -0.1, 0.13, null]}, "conductivity_mass_in_electron_masses": {"300 K": [0.45, 0.45, 0.47, null], "600 K": [0.46, 0.46, 0.48, null], "900 K": [0.47, 0.47, 0.49, null]}, "seebeck_mass_in_electron_masses": {"300 K": [0.44, 0.44, 0.45, null], "600 K": [0.45, 0.45, 0.45, null], "900 K": [0.45, 0.45, 0.46, null]}, "highest_power_factor_over_relaxation_time_1e10_W_per_m_K2_s": {"300 K": 2.8, "600 K": 7.7, "900 K": 14}, "doping_at_that_power_factor_per_cm3": {"300 K": 3e+19, "600 K": 7e+19, "900 K": 1e+20}, "seebeck_coefficient_at_that_power_factor_microvolt_per_K": {"300 K": -131, "600 K": -133, "900 K": -134}, "gap_of_these_bands_eV": 4.3}, "structure": {"cell": {"a": 5.042, "b": 8.426, "c": 8.656, "beta": 119.97}, "sites": [["Zn", "2a", 0, 0, 0], ["Zn", "4e", 0.0419, 0.1386, 0.6187], ["P", "4e", 0.3367, 0.6912, 0.3046], ["O", "4e", 0.184, 0.6425, 0.7487], ["O", "4e", 0.1923, 0.5794, 0.1411], ["O", "4e", 0.2753, 0.6315, 0.4503], ["O", "4e", 0.3167, 0.1976, 0.1261]], "relaxed_in": "r²SCAN", "starting_structure": "a calculated one from the Materials Project"}, "ground_state": {"method": "r²SCAN", "program": "dft", "energy_above_hull_meV_per_atom": 0, "magnetic_order": "none"}, "notes_on_the_results": {"notes": ["The bands have a gap of 4.30 eV, against a gap of 4.30 eV without spin–orbit coupling.", "Within 0.3 eV of their bottom, the conduction bands have minima at Γ (one valley).", "The sums count the calculated bands' states within 1.2 eV of the band edges, with BoltzTraP2's limit on the Fermi function's argument (fd._FD_XMAX) set to 60. For the second set, our script finds the mean squared velocity at each energy in bins of 0.005 meV, on up to eight randomly shifted k-meshes.", "BoltzTraP2 interpolated the bands from 568 k-points that symmetry leaves distinct, and misses further points near the edges by about 1 meV. The crystal's lattice planes lie up to 8.4 Å apart, so each k-point near a band edge was put on a line of 16 across the zone, at right angles to those planes. As a check, the sums were repeated with lines of half as many, and with a Fourier series that is smoother from one line to the next, each time with other random shifts. That changes the given tables of Seebeck coefficients and conductivities by 4% or less, with a coefficient's size taken as at least 86 μV/K and at most 500. Any that it changes by over 5%, or doesn't give, is null, as is an axis's coefficient wherever its conductivity is. So is any mass or power factor that rests on one, or itself changes by over 10%, or whose best doping isn't settled.", "A Seebeck coefficient is also null where the Fermi level would lie over 0.5 eV beyond the gap, which wasn't calculated."]}, "run_times": {"this_property": ["r²SCAN+SOC single point with band energies, 3 runs (26 atoms, 36 k-points): from 33 s (bands at 32 k-points) to 85 s (bands at 133 k-points) on 16 vCPUs (AMD EPYC), summing to 2.6 min.", "r²SCAN+SOC single point with band energies, 2 runs (26 atoms, 36 k-points): 3.5 min (bands at 200 k-points) and 13 min (bands at 201 k-points) on 16 vCPUs (Intel Xeon).", "BoltzTraP2, band interpolation and Boltzmann transport, 3 runs (26 atoms, 14 bands): from 27 s to 40 s (both of those: 568 irreducible k-points) on 4 vCPUs (AMD EPYC), summing to 1.8 min.", "BoltzTraP2, band interpolation and search for valleys (26 atoms, 14 bands, 173 irreducible k-points): 3 s on 4 vCPUs (AMD EPYC).", "Together these used 5.3 vCPU-hours."]}}